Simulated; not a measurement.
{"molecule": "Cu(acac)(thf)", "what": "The cross section and rate for the ionisation of (acetylacetonato)(tetrahydrofuran)copper by electrons, with its polarisability, in the gas", "formula": "C9H15CuO3", "ligands": {"acac": "acetylacetonato", "thf": "tetrahydrofuran"}, "about": "Each species is calculated as one molecule in vacuum, in its lowest form found. Molecules are chosen to fill series, and some have never been made.", "series": ["The ions of Cu(thf)X, in the gas", "The ions of Cu(acac)L (L neutral), in the gas"], "method": {"structure": "The lowest form found of the neutral, a singlet, from starts that the learned potential OrbMol-v2 proposed. It was relaxed in ωB97X-D3(BJ), in PySCF.", "cross_section": "The binary-encounter-Bethe (BEB) model of Kim and Rudd (Phys. Rev. A 50, 3954), a formula with no fitted constant, on the binding and kinetic energies of Hartree–Fock orbitals from PySCF 2.15.1. Those are in def2-TZVP. The level with the largest share (95%) of the orbital that ωB97X-D3(BJ)'s ion lacks is moved to ωB97M-V's vertical ionisation energy, as is any that lies above that, and the others keep Hartree–Fock's energies, which are often too deep. The rates depend strongly on those levels, so they're rougher than the peak. It's the total over all the ions that a collision gives, but leaves out excitation followed by autoionisation. Orbitals of like energies are listed together. Atoms beyond Ne have that basis uncontracted, and SBKJC core potentials, after Huo and Kim (Chem. Phys. Lett. 319, 576). Ionisation from those cores is left out.", "on_G₀W₀'s_levels": "The same sum, on ωB97X-D3(BJ)'s orbitals in that basis, with their binding energies from PySCF's G₀W₀ (density-fitted, by analytic continuation), and with no level moved. Each estimates a band of the photoelectron spectrum, without spin–orbit coupling, though beyond about 20 eV a real band often breaks up into satellites. Levels that DFT puts deeper than 40 eV only keep DFT's energies, and are marked so. A level's make-up is Löwdin's, in the free atoms' orbitals.", "dipole_and_polarisability": "ωB97M-V without its VV10 term, in PySCF, with all electrons in x2c-TZVPPall and diffuse functions. The polarisability is the electronic part alone, from the dipole in small static fields."}, "checks_against_measurements": ["On 1 measured peak cross section of a transition metal's compound, BEB on Hartree–Fock's levels is off by 0.30 Å² (2.0%), but that is too few to judge. BEB on G₀W₀'s levels is off by 9.7%.", "The rates, and the cross sections away from the peak, aren't checked.", "On 23 measured first photoelectron bands of transition metals' compounds (mostly closed shells), G₀W₀ is off by a mean of 0.25 eV (2.6%) and at most 0.7 eV, which passes the limit of 5% that was set beforehand. Their deeper levels aren't checked.", "On 16 measured polarisabilities (of hydrides, halides, three metallocenes and OsO4), ωB97M-V is off by a mean of 0.31 Å³ (3.6%), which passes the limit of 6% that was set beforehand, as do its trends. It had no case like this one, so this counts as unchecked."], "doubts": ["Some of these results are doubtful; see the notes after them."], "vertical_ionisation_energy_eV": {"ωB97M-V": 6.84, "PBE0-D3(BJ)": 6.58, "r²SCAN-D4": 6.41, "B2GP-PLYP-D3(BJ)": 7.53}, "Hartree–Fock_orbitals_[binding_eV,kinetic_eV,electrons]": [[8.1, 40.5, 2], [9.1, 155.3, 2, "moved to the ionisation energy"], [10.9, 170.7, 2], [11.3, 192.6, 2], [11.4, 241.6, 2], [11.6, 215.8, 2], [11.8, 114.3, 2], [12.1, 156.1, 2], [12.5, 80.8, 2], [13.1, 84.2, 2], [13.4, 32.2, 2], [13.5, 62.6, 2], [13.6, 40.8, 2], [14.1, 38.6, 4], [14.4, 47.4, 2], [14.7, 32.0, 2], [14.9, 55.9, 2], [15.4, 30.1, 2], [15.5, 48.5, 2], [15.8, 30.9, 2], [15.9, 40.0, 2], [16.6, 28.2, 2], [16.9, 43.5, 2], [17.1, 37.8, 2], [17.5, 54.7, 2], [18.7, 51.0, 2], [19.2, 33.9, 2], [19.4, 38.0, 2], [21.0, 46.5, 2], [22.6, 39.3, 4], [25.1, 37.7, 2], [26.7, 39.6, 2], [27.8, 41.8, 4], [29.4, 40.6, 2], [36.3, 70.0, 4], [38.2, 66.2, 2], [90.2, 137.1, 6], [138.8, 72.0, 2], [306.2, 436.0, 18], [558.7, 794.4, 6]], "BEB_cross_section_Å²": {"8 eV": 0.105, "10 eV": 0.65, "12 eV": 1.26, "15 eV": 2.96, "20 eV": 8.01, "30 eV": 16.6, "50 eV": 24.9, "70 eV": 27.5, "100 eV": 27.9, "200 eV": 23.8, "500 eV": 15.0, "1000 eV": 9.38}, "its_peak": {"eV": 88, "Å²": 28.1}, "BEB_rate_coefficient_for_Maxwellian_electrons_m³_per_s": {"kT = 2 eV": {"value": 8.2e-16, "with_the_methods'_highest_and_lowest_ionisation_energies": [7.1e-16, 9.3e-16]}, "kT = 3 eV": {"value": 5.2e-15, "with_the_methods'_highest_and_lowest_ionisation_energies": [4.8e-15, 5.5e-15]}, "kT = 5 eV": {"value": 3.1e-14, "with_the_methods'_highest_and_lowest_ionisation_energies": [3e-14, 3.2e-14]}, "kT = 10 eV": {"value": 1.7e-13, "with_the_methods'_highest_and_lowest_ionisation_energies": [1.7e-13, 1.7e-13]}}, "on_G₀W₀'s_levels": {"G₀W₀_levels_[binding_eV,kinetic_eV,electrons,make-up]": [[6.8, 188.7, 2, "56% Cu 3d, 30% O 2p"], [7.7, 68.8, 2, "51% C 2p, 35% O 2p"], [8.0, 240.8, 2, "88% Cu 3d"], [8.3, 239.8, 4, "90% Cu 3d"], [8.5, 228.4, 2, "86% Cu 3d"], [9.6, 115.2, 2, "39% O 2p, 31% Cu 3d"], [10.2, 71.2, 2, "66% O 2p"], [11.0, 64.6, 2, "54% O 2p, 21% H 1s"], [11.6, 57.0, 2, "56% O 2p, 27% C 2p"], [12.3, 43.0, 2, "42% C 2p, 34% O 2p"], [12.8, 31.8, 2, "53% C 2p, 43% H 1s"], [12.9, 39.4, 4, "64% C 2p, 22% H 1s"], [13.0, 45.3, 2, "56% C 2p"], [13.2, 39.6, 2, "63% C 2p, 23% H 1s"], [13.7, 32.1, 2, "54% C 2p, 34% H 1s"], [13.7, 48.9, 4, "45% C 2p, 36% O 2p"], [14.4, 30.2, 4, "60% C 2p, 20% H 1s"], [14.9, 37.8, 2, "48% C 2p, 27% H 1s"], [15.3, 36.0, 2, "58% C 2p"], [15.5, 31.0, 2, "62% C 2p, 27% H 1s"], [15.6, 42.8, 2, "43% C 2p, 31% O 2p"], [15.6, 50.6, 2, "39% C 2p, 38% O 2p"], [16.6, 52.2, 2, "38% O 2p, 23% C 2p"], [17.7, 33.6, 4, "50% C 2p, 23% O 2p"], [18.5, 46.6, 2, "43% C 2p, 26% C 2s"], [20.4, 42.1, 2, "32% C 2s, 28% C 2p"], [20.5, 38.8, 2, "31% C 2p, 29% C 2s"], [21.8, 38.7, 2, "45% C 2s, 30% C 2p"], [23.2, 40.6, 2, "48% C 2s, 22% H 1s"], [23.8, 44.7, 2, "53% C 2s, 22% C 2p"], [24.4, 41.4, 2, "53% C 2s, 21% H 1s"], [25.7, 42.1, 2, "53% C 2s"], [30.5, 70.6, 4, "57% O 2s"], [32.7, 66.0, 2, "58% O 2s"], [77.2, 136.9, 6, "100% Cu 3p", "DFT's"], [121.0, 71.8, 2, "100% Cu 3s", "DFT's"], [280.2, 435.5, 18, "99% C 1s", "DFT's"], [522.6, 793.8, 6, "100% O 1s", "DFT's"]], "BEB_cross_section_Å²": {"8 eV": 0.134, "10 eV": 0.898, "12 eV": 1.98, "15 eV": 4.82, "20 eV": 11.4, "30 eV": 21.6, "50 eV": 30.7, "70 eV": 33.3, "100 eV": 33.3, "200 eV": 28.0, "500 eV": 17.4, "1000 eV": 10.9}, "its_peak": {"eV": 84, "Å²": 33.6}, "BEB_rate_coefficient_for_Maxwellian_electrons_m³_per_s": {"kT = 2 eV": 1.2e-15, "kT = 3 eV": 7.7e-15, "kT = 5 eV": 4.4e-14, "kT = 10 eV": 2.2e-13}, "agreement": "Its first level, at 6.84 eV, is within 1% of ωB97M-V's vertical ionisation energy without its spin–orbit shift. Its peak is 20% above that on Hartree–Fock's levels, and its rate at kT = 3 eV is 49% above theirs."}, "in_ωB97M-V": {"dipole_moment_D": 4.42, "mean_polarisability_Å³": 21.7}, "atoms_in_ωB97X-D3(BJ)_Å": "Cu 0.000 0.000 0.000; C 0.664 -1.759 -3.728; C 0.432 -1.622 -2.236; O 0.298 -0.422 -1.835; C 0.388 -2.795 -1.458; C 0.186 -2.901 -0.058; C 0.179 -4.291 0.554; O 0.008 -1.948 0.750; H 0.776 -2.803 -4.050; H 1.568 -1.193 -4.002; H -0.181 -1.301 -4.264; H 0.526 -3.733 -1.997; H -0.783 -4.450 1.065; H 0.968 -4.347 1.321; H 0.334 -5.089 -0.185; C -1.442 2.501 3.147; C -1.531 1.064 3.671; C -0.408 0.373 2.908; O -0.348 1.065 1.635; C -1.121 2.282 1.673; H -2.366 3.079 3.291; H -0.619 3.041 3.644; H -1.403 0.989 4.760; H -2.504 0.619 3.408; H -0.570 -0.693 2.702; H 0.567 0.501 3.407; H -0.518 3.082 1.218; H -2.034 2.138 1.071", "notes_on_the_results": {"doubts": ["The double hybrid lies 0.69 eV outside the other functionals' range for the vertical ionisation energy. Either side may be wrong, as where one determinant describes a species badly."]}, "run_times": ["ωB97X-D3(BJ) relaxations of a neutral species, with its vibrations, and its single points in four functionals and with spin–orbit coupling, and its ions at that structure, its Hartree–Fock orbitals and its dipole in small fields, in PySCF (28 atoms): 2,026 s on 16 vCPUs (Intel Xeon).", "ωB97X-D3(BJ) single points of a neutral and its cation, with the neutral's Hartree–Fock orbitals and G0W0 levels, in PySCF (28 atoms): 932 s on 16 vCPUs (AMD EPYC)."]}